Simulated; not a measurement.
{"formula": "Sm(SeO3)Cl", "space_group": "Pnma", "property": "point defect", "of": {"defect": "O on Cl's site"}, "method": {"name": "r²SCAN supercell at one k-point, searched from several starting structures in PBEsol, corrected for its size, and set against HSE06's band edges", "program": "VASP 6.6.1, with our DFT code for the band edges and the permittivity, and pydefect 0.10.1 for the correction"}, "notes": ["Charges from +1 to −1 were calculated, in a supercell of 48 atoms whose images lie 10.2 Å apart. There, at one mean-value k-point, away from Γ, VASP relaxed eight defect structures with PBEsol, and then, with r²SCAN, the best at each charge that the defect held. A relaxation stops, often at its first step in the second functional, once it is predicted to gain under 4 meV more in the first or 8 meV in the second, and that gain is counted. One that runs out of steps may have up to 50 meV left. The size correction (after Kumagai and Oba) uses a static permittivity of 7.7 to 9.0 by axis.", "Only the nearest neighbours are listed, so longer bonds may be left out.", "The remaining notes are on the crystal's structure and ground state.", "Sm is calculated as trivalent, with its 4f electrons held in the core, so their moment and levels are left out. Its PAW file is pslibrary's, regenerated with an added f projector that was set by agreement with VASP.", "Sm's empty 4f level may really lie below the conduction band, and narrow the gap.", "The gap in r²SCAN is usually too narrow, unless a real 4f level lies inside it."], "caution": "Some of these results are doubtful; see the notes after them.", "values": {"stable_charges": null, "transition_levels": null, "formation_energy_with_fermi_level_at_valence_band_top_eV": null, "formation_energy_with_fermi_level_in_mid_gap_eV": null}, "structure": {"cell": {"a": 7.38, "b": 7.104, "c": 8.974}, "sites": [["Sm", "4c", 0.1087, 0.25, 0.0382], ["Se", "4c", 0.213, 0.25, 0.6308], ["Cl", "4c", 0.4438, 0.25, 0.1823], ["O", "4c", 0.2519, 0.25, 0.8145], ["O", "8d", 0.143, 0.5754, 0.0688]], "relaxed_in": "r²SCAN", "starting_structure": "a calculated one from the Materials Project"}, "ground_state": {"method": "r²SCAN", "program": "our DFT code", "energy_above_hull_meV_per_atom": 0, "magnetic_order_without_4f_moments": "none"}, "notes_on_the_results": {"notes": ["The band edges are HSE06's, by our DFT code, 6.0 eV apart. Aligned by the mean electrostatic potential, HSE06's valence-band top lies 0.59 eV below r²SCAN's, and its conduction-band bottom 0.44 eV above r²SCAN's, whose gap is 5.01 eV with the supercell's settings. The 4f electrons of Sm are held in the core, so any band edge, level or trapping that they would bring is left out. Unless it is said below, a deep level stays put while those edges move, so its depth changes by that edge's shift.", "The defect's levels aren't settled, since at a charge of +1 the whole cell rearranged. Started from the same rearrangement, the perfect supercell gains nothing that matters in PBEsol, so the rearrangement is the defect's own, and reaches too far for this cell.", "The study goes on without counting those runs of the defect, so none of the numbers below is settled. That leaves no calculated state at a charge of +1, though one there may be stable. It may lie far lower, so any formation energy below may be far too high, and any charge beyond those that were calculated is a guess. As the Fermi level rises through the gap, the defect's charge goes from 0 to −1. (0/−1) lies 1.92 eV above the valence-band top and 4.12 eV below the conduction-band bottom. A missing state could only deepen the acceptor level.", "At a charge of −1, it has 2 Sm at 2.14 Å and 2 O at 3.21 Å, where Cl had 2 Sm at 2.79 Å and 2 O at 3.36 Å, and lies 0.4 Å off the site. At a charge of 0, with one unpaired electron and 93% of the atoms' spin on one O, it has 2 Sm at 2.46 Å and 2 O at 3.16 Å, where Cl had 2 Sm at 2.79 Å and 2 O at 3.36 Å, and lies 0.5 Å off the site.", "Formation energy, not settled: 1.29 eV with the Fermi level in mid-gap (2.39 eV at the valence-band top and −1.73 eV at the conduction-band bottom), with chemical potentials, counted from the elements at 0 K, of −1.45 eV for O and −1.19 eV for Cl, in equilibrium with elemental Se, solid Sm₃O₂(SeO₃)₂Cl from OQMD and solid Sm₂O(SeO₃)₂ from OQMD. By these energies the crystal can't form from Cl₂ and O₂ at 1000 K and 1 bar (−1.20 eV for Cl and −1.10 eV for O), so the growth that needs the least of those gases is taken, whether or not it is the best. Where the energy is below zero, the defect would form until it had moved the Fermi level. The competing phases have Sm only as trivalent, so a real phase with another valence could raise the defect's least cost.", "At a charge of 0 the defect can capture an electron from the conduction-band bottom, which frees 4.12 eV. Its luminescence isn't settled, since its levels aren't, so these numbers are only for information. The atoms then move, by 6.0 amu^½ Å in mass-weighted distance, and give 1.69 eV to phonons, so the emission peaks at 2.43 eV. Of that relaxation, 0.44 eV is the correction for the cell's size, mostly for the ions' polarisation beyond it. The motion and its forces are only those within the cell. By the forces that set off that motion, the phonons' mean energy is 28 meV, and so the Huang–Rhys factor is 60. That makes the band 0.51 eV wide at half its height in the cold, and 0.73 eV at 300 K. The two states' parabolas cross 0.87 eV up, which is the classical barrier to capture without light. Any error in HSE06's gap passes into these energies.", "At a charge of +1 at least one starting structure didn't settle, or rearranged the whole cell, and is left out.", "These further numbers aren't settled. A state at a charge of +1 isn't counted, since the whole cell rearranged. If it is counted, then by r²SCAN's own states, at +1, 0 and −1, the uncounted state at a charge of +1 misses being stable by 1.75 eV."], "on_the_method": {"known_error": "This sort of defect wasn't checked systematically, but donors' levels deeper than 0.1 eV were 0.4 eV from measured ones on average, and anion vacancies' 0.6 eV; formation energies were 0.5 eV off for Schottky and Frenkel pairs, nearly all in halides, and a like calculation of neutral oxygen vacancies was 0.8 eV off."}}, "run_times": {"this_property": ["Our DFT code, r²SCAN single point (24 atoms, 24 k-points): 25 s on 4 vCPUs (Intel Xeon).", "Our DFT code, HSE06 single point with band energies (24 atoms, 3×3×3 k-mesh, bands at 3 k-points): 4.9 min on 16 vCPUs (Intel Xeon).", "Our DFT code, r²SCAN single point with band energies (24 atoms, 54 k-points, bands at 4 k-points): 47 s on 4 vCPUs (Intel Xeon).", "Our DFT code, r²SCAN DFPT Γ-point phonons, permittivity and Born charges with their ground state (24 atoms, 24 k-points, 32-point k-mesh for the field's response in a reduced basis): 9.6 min on 16 vCPUs (AMD EPYC).", "pydefect, finite-size charge corrections, 10 runs: 2 to 4 s each on 4 vCPUs (AMD EPYC), summing to 26 s.", "Its runs, timed or not, include those on the perfect crystal, and any on an element, but not those behind its hull of competing phases."]}}